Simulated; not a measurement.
{"formula": "Au3P", "space_group": "Pmmn", "property": "relaxed structure and formation energy", "method": {"name": "r²SCAN", "program": "dft", "known_error": "On compounds other than oxides and halides in our tests, it missed measured formation enthalpies by 0.06 eV per atom and volumes by 1.6% on average. Its competing phases and elements may have used any of our builds. Put on one zero, their energies agreed within 0.13 meV per atom in nine of ten, but about one magnetic run in fifty ended in another state."}, "notes": ["DFT took every step of the relaxation. No distortion of lower symmetry was looked for, except any that an order of spins or orbitals brings, so the crystal may be unstable against one.", "The values with spin–orbit coupling rest on a further run, with no atom moved. All the others leave it out.", "The hull is built from a list of measured and predicted phases of these elements, in the same method. Most of those were relaxed by a learned potential and then loosely by DFT, which in a few left the potential's cell as it was.", "In our tests the cohesive energies of 22 transition metals missed by 0.4 eV per atom on average, and a compound carries its elements' errors in proportion.", "The states at the Fermi level are averaged over about 0.1 eV.", "A label such as Au1 counts that element's sites, in the structure's order.", "The formation energy is relative to fcc Au and black P (measured enthalpies usually start from red P or else from white P, which lies higher).", "Our list of phases has no other structure of this formula, so none was compared."], "caution": "Some of these results are doubtful; see the notes after them.", "values": {"formation_energy_eV_per_atom": 0.185, "energy_above_hull_meV_per_atom": 264, "cohesive_energy_eV_per_atom": 3.23, "band_gap_eV": 0.0, "states_at_fermi_level_per_eV_per_atom": 0.25, "unenhanced_sommerfeld_coefficient_mJ_per_K2_per_mol_of_atoms": 0.6, "density_g_per_cm3": 13.99, "volume_Å3_per_atom": 18.45, "magnetic_order": "none", "formation_energy_with_spin_orbit_eV_per_atom": 0.183, "band_gap_with_spin_orbit_eV": 0.0, "states_at_fermi_level_with_spin_orbit_per_eV_per_atom": 0.28, "dimensions_of_bonding": 3, "is_polar": false, "nearest_neighbours_Å": {"Au–P": 2.52}, "neighbours": {"Au1": "2 P at 2.58 Å (71° apart) and 8 Au (4 at 2.98, 2 at 2.99 and 2 at 3.05 Å)", "Au2": "2 P at 2.52 Å (73° apart) and 8 Au at 2.79 to 3.08 Å", "P": "6 Au (4 at 2.52 and 2 at 2.58 Å) [distorted PAu₆ trigonal prism]"}, "lowest_mixture_of_other_formulas": [{"formula": "AuP", "space_group": "Imma", "share_of_atoms": 0.5, "formation_energy_eV_per_atom": -0.157, "structure_is_from": "Alexandria"}, {"formula": "Au", "share_of_atoms": 0.5}], "energy_above_that_mixture_meV_per_atom": 264, "lower_form_from_a_second_start": {"space_group": "Pmmn", "origin_choice": 2, "cell": {"a": 4.852, "b": 6.712, "c": 4.951}, "sites": [["Au", "2a", 0.25, 0.25, 0.1357], ["Au", "4e", 0.25, 0.0359, 0.6223], ["P", "2b", 0.25, 0.75, -0.1007]]}}, "structure": {"origin_choice": 2, "cell": {"a": 2.992, "b": 8.14, "c": 6.061}, "sites": [["Au", "2a", 0.25, 0.25, 0.2419], ["Au", "4e", 0.25, 0.061, 0.6762], ["P", "2b", 0.25, 0.75, 0.1053]], "relaxed_in": "r²SCAN", "before_relaxation": {"source": "a guess, made by putting other elements into a known structure and scaling its cell", "space_group": "Pmmn", "origin_choice": 2, "cell": {"a": 4.681, "b": 5.782, "c": 5.058}, "sites": [["Au", "2a", 0.25, 0.25, 0.167], ["Au", "4e", 0.25, 0, 0.667], ["P", "2b", 0.25, 0.75, 0.167]]}}, "notes_on_the_results": {"notes": ["The crystal's relaxation moved far from the starting structure.", "Started from a learned potential's guess instead, DFT relaxes the crystal into another form, with space group Pmmn and 20.15 Å³ per atom, which is 4 meV per atom lower.", "Neighbours in that form: Au1 has 2 P at 2.43 Å (172° apart) and 4 Au (2 at 2.81 and 2 at 2.92 Å). Au2 has 1 P at 2.36 Å and 5 Au at 2.75 to 2.92 Å. P has 4 Au (2 at 2.36 and 2 at 2.43 Å).", "The other values and the later notes are of the crystal, and not of that form.", "No lower state came from starting with parallel spins.", "Its electrons could fill whole bands, but these overlap the next by at least 1.08 eV."]}, "run_times": {"relaxation_and_ground_state": ["The learned potential PET-MAD, first guess at the structure, which DFT may not use (8 atoms): 13 s on 4 vCPUs (AMD EPYC).", "r²SCAN single point, 10 runs (8 atoms): from 8 s (54 k-points, spin-polarised) to 21 s (576 k-points) on 4 vCPUs (AMD EPYC), summing to 2.1 min.", "r²SCAN relaxation, 3 runs (8 atoms): from 11 s (240 k-points, 7 steps) to 13 s (264 k-points, 9 steps) on 16 vCPUs (AMD EPYC), summing to 37 s.", "r²SCAN relaxation, 2 runs (8 atoms, 120 k-points): 9 s (2 steps) and 34 s (15 steps) on 4 vCPUs (AMD EPYC).", "r²SCAN single point with band energies (8 atoms, 300 k-points, bands at 244 k-points): 8 s on 16 vCPUs (AMD EPYC).", "r²SCAN single point with density of states (8 atoms, 180 k-points, 1,440-point k-mesh for the density of states): 9 s on 16 vCPUs (AMD EPYC).", "r²SCAN+SOC single point with density of states (8 atoms, 180 k-points, 1,440-point k-mesh for the density of states): 28 s on 16 vCPUs (AMD EPYC).", "Together these used 34 vCPU-minutes."]}}